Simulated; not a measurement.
{"formula": "CaB5O7F3", "space_group": "Cmc2_1", "property": "Bader charges", "method": {"name": "r²SCAN, with Bader's analysis of the density", "program": "our DFT code", "known_error": "In our tests on over 100 crystals, our DFT code's and VASP's mean charges of an element differed by 0.01 e in the median, and by about 0.3 e at most, in perchlorates, where our DFT code's match a calculation with all the electrons."}, "notes": ["A Bader charge is not an oxidation state: in a salt it's usually smaller, and in an alloy it also counts how the atoms share the space.", "Our own script averages the atoms' charges, and gives any maximum of the density on a bond between two like atoms of a non-metal or metalloid to those atoms.", "The remaining notes are on the crystal's structure and ground state.", "The gap in r²SCAN is typically 20 to 30% too narrow, by our tests."], "values": {"mean_charges_e": {"Ca": 1.72, "B": 2.45, "O": -1.63, "F": -0.86}, "mean_basin_volumes_Å3": {"Ca": 11.8, "B": 1.3, "O": 14.6, "F": 14.8}}, "structure": {"cell": {"a": 9.895, "b": 8.38, "c": 7.947}, "sites": [["Ca", "4a", 0, 0.2393, 0], ["B", "4a", 0, 0.1726, 0.3772], ["B", "8b", 0.1338, 0.3618, 0.5769], ["B", "8b", 0.2362, 0.2328, 0.3245], ["O", "4a", 0, 0.3119, 0.4978], ["O", "8b", 0.1158, 0.1748, 0.2691], ["O", "8b", 0.1441, 0.2936, 0.7436], ["O", "8b", 0.2449, 0.3172, 0.4703], ["F", "4a", 0, 0.0317, 0.4782], ["F", "8b", 0.1304, 0.4685, 0.0884]], "relaxed_in": "r²SCAN", "starting_structure": "a calculated one from the Open Quantum Materials Database"}, "ground_state": {"method": "r²SCAN", "program": "our DFT code", "energy_above_hull_meV_per_atom": 0, "magnetic_order": "none"}, "run_times": {"this_property": ["Our DFT code, r²SCAN single point with Bader charges (32 atoms, 128 k-points): 27 s on 16 vCPUs (AMD EPYC)."]}}